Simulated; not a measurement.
{"formula": "WFeCo2", "space_group": "P4/mmm", "property": "plasma frequency and Fermi velocity", "method": {"name": "r²SCAN", "program": "The DFT code and BoltzTraP2 26.3.1", "known_error": "In our tests on 28 metals, its plasma frequencies missed the measured ones by 13% in the median and were mostly too high, most of all in the magnets Fe and FeSn, at 1.7 and 2.6 times the measured."}, "notes": ["BoltzTraP2 interpolated the bands from 385 irreducible k-points. The sums over the Fermi surface are at 300 K, without spin–orbit coupling. The plasma frequency is Drude's, unscreened. All electrons are taken to have one mean free path λ, which isn't calculated. Correlations that make electrons heavier are left out.", "These are the figures of the magnetic order that is given, and can change much with that order.", "The remaining notes are on the crystal's structure and ground state.", "r²SCAN puts the magnetic metals Cr, Fe and Co too low in energy beside many of their compounds, so one that has been made can seem unstable, most of all where that element is among its competing phases.", "r²SCAN can give a metal moments that are too large, or that the real one lacks, and can choose the wrong order."], "structure": {"cell": {"a": 3.624, "c": 3.535}, "sites": [["W", "1a", 0, 0, 0], ["Fe", "1c", 0.5, 0.5, 0], ["Co", "2e", 0, 0.5, 0.5]], "relaxed_in": "r²SCAN", "starting_structure": "a calculated one from the Alexandria database"}, "values": {"plasma_frequency_eV": 4.37, "rms_fermi_velocity_1e5_m_per_s": 5.26, "resistivity_times_mean_free_path_1e-16_ohm_m2": 14.5, "lowest_plasma_frequency_eV": 4.03, "highest_plasma_frequency_eV": 4.53, "resistivity_times_mean_free_path_along_best_axis_1e-16_ohm_m2": 13.3, "resistivity_times_mean_free_path_along_worst_axis_1e-16_ohm_m2": 17.3, "spin_polarisation_of_current_percent": -60}, "ground_state": {"method": "r²SCAN", "program": "dft", "energy_above_hull_meV_per_atom": 296, "magnetic_order": "ferromagnetic"}, "notes_on_the_results": {"notes": ["The plasma frequency is 4.53 eV in the ab plane and 4.03 along c, with a root mean square of 4.37.", "The resistivity times λ is 13.3 × 10⁻¹⁶ Ω m² in the ab plane and 17.3 along c, with a harmonic mean of 14.5.", "The mean plasma frequency is 1.97 eV for the majority spin and 3.90 eV for the minority spin, which add in squares. In these sums the two spins have 0.05 and 0.26 states per eV and atom, with root-mean-square velocities of 5.88 and 5.14 × 10⁵ m/s. With one relaxation time, the current's spin polarisation is 60%, in favour of the minority spin."]}, "run_times": {"this_property": ["r²SCAN single point with band energies (4 atoms, 4,212 k-points, bands at 150 k-points, spin-polarised): 48 s on 4 vCPUs (Intel Xeon).", "r²SCAN single point with band energies, 2 runs (4 atoms, 4,212 k-points, spin-polarised): 7 s (bands at 385 k-points) and 11 s (bands at 320 k-points) on 16 vCPUs (AMD EPYC).", "BoltzTraP2, band interpolation and Boltzmann transport, 2 runs (4 atoms, 14 bands): 14 s (150 irreducible k-points) and 15 s (385 irreducible k-points) on 4 vCPUs (AMD EPYC).", "Together these used 9.9 vCPU-minutes."]}}